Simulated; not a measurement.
{"subject": "Diffusion of one Os adatom on graphene", "series": ["Adatoms on graphene, in which the adatom changes", "Os adatoms on free-standing monolayers, in which the monolayer changes"], "substrate": "The cell has C₅₀ and one adatom, in 12.27 × 12.27 Å at 60°, and is 15.5 Å high. The sheet is free-standing, with no atom held, and its unstrained r²SCAN+rVV10 lattice constant is 2.455 Å. The clean slab was relaxed in each semilocal method, also from one random shake, which found nothing lower by over 0.02 eV.", "method": {"r²SCAN+rVV10": "Plane-wave PAW in the DFT code, with a cutoff of 570 eV (the middle of a smooth one), 4 × 4 k-points centred on Γ, Gaussian smearing of 0.05 eV extrapolated to zero, and a dipole correction. Spin is collinear, with a free moment. Each site and saddle is converged to 0.03 eV/Å on DFT's own forces, and each saddle's DFT curvature along its path is negative or nearly zero, unless a doubt says otherwise. Forces had an SCF tolerance of 1e-6 eV an atom, which is looser than the default. Each energy had the default, and the program's search for lower electronic states.", "rev-vdW-DF2": "Converged in the same way at its own lattice constant (+0.4%), with a cutoff of 420 eV. r²SCAN+rVV10's points didn't give its barriers, so it had a search of its own, from those paths.", "PBEsol": "Converged in the same way at its own lattice constant (+0.2%), with a cutoff of 420 eV. r²SCAN+rVV10's points didn't give its barriers, so it had a search of its own, from those paths.", "search": "The learned potential PET-MAD-S v1.6.0 and then PET-OMat-S v1.0.0, corrected to this case's 74 r²SCAN+rVV10 points, proposed the structures. From 4 unlike places it found 2 sites and traced 4 paths between sites. Exchange with the surface's atoms isn't covered. Every energy here is DFT's, but which sites a saddle joins, and the stability of each point in other directions, rest on that corrected potential.", "left_out": "The energies have no zero-point or thermal part, and no spin–orbit coupling. The cell is neutral, and the surface has no defects but those named."}, "known_errors": ["Against 87 measured barriers on flat faces, mostly of metals, r²SCAN+rVV10's median error is 26% (0.08 eV), more often too high than too low, which misses our mark of 20%. Between cases that share an adatom or a substrate and differ by over 0.1 eV, it has the right order in 169 of 186 pairs, with a mean error of 47% of the mean difference. The measurements have errors too, and those of different laboratories sometimes differ severalfold. Only 9 of them aren't on metals (Ge(001), Si(001), TiO2(110), graphene), and there the median error is 31% (0.09 eV), or 26% in PBEsol.", "Against 26 measured adsorption energies of metal atoms, nearly all on metals, r²SCAN+rVV10's median error is 26% (0.53 eV; always guessing the measured median gives 15%), and it binds too strongly in 21. That misses our mark of 10%.", "A harder search from other starts, begun on another potential, was made for 10 random cases of this sort. It changed 1 of 8 barriers by over 0.03 eV (+0.03 eV), and 1 more had a value in only one of the searches. Rearranged structures are only met by chance, and it met one over 0.1 eV below the usual search's lowest in none of those cases. In one its lowest site was 0.4 eV (15%) higher.", "In 5 random cases on sheets, a wider cell changed barriers by a mean of 0.01 eV (2% of their mean size) and at most 0.02 eV, and adsorption energies by a mean of 0.03 eV (1% of their mean size) and at most 0.08 eV. In 1 case the larger cell gave no barrier."], "meanings": "An adsorption energy is from the clean slab and the free atom, and is negative where the atom binds. A barrier for hopping is the highest saddle on the lowest route that was found from the adatom's lowest site to a copy of it, less that site's energy. A structure counts as rearranged, and not as a site, if an atom of the slab has left its place, or if the adatom lies over 2 Å below where it would touch the slab from above (by covalent radii).", "energies_eV": {"barrier for hopping, in the easiest direction": {"rev-vdW-DF2": 0.417, "PBEsol": 0.653}, "adsorption energy": {"r²SCAN+rVV10": -0.882, "rev-vdW-DF2": -1.162, "PBEsol": -1.749}}, "not_found": ["r²SCAN+rVV10 has no barrier for hopping in the easiest direction, as it didn't converge on a saddle at the top of the path."], "agreement_between_methods": ["The barrier for hopping spans 0.236 eV among these 2 methods, or 44% of their mean size.", "The adsorption energy spans 0.867 eV among these 3 methods, or 69% of their mean size.", "They agree on the sign of each energy that more than one of them gives."], "rates_per_second": {"about": "At 25, 100, 250 and 400 °C, for crossing one copy of that saddle from the site that its barrier counts from, by transition-state theory with no tunnelling or recrossing. The prefactors haven't been checked against measurements, and an error of 0.1 eV in a barrier changes a rate 49-fold at 25 °C and 5.6-fold at 400 °C.", "hopping, in the easiest direction": {"prefactor": "6.2e12, 7.8e12, 1.1e13, 1.4e13 (assumed to be kT/h, so these rates may be tenfold off or more)", "rev-vdW-DF2": "5.6e5, 1.8e7, 1.0e9, 1.1e10", "PBEsol": "5.7e1, 1.2e4, 5.6e6, 1.8e8", "fastest_over_slowest": "9.8e3, 1.5e3, 1.9e2, 58"}}, "sites_and_saddles_in_r²SCAN+rVV10": {"lowest site": {"place": "0.2 Å from a hexagon's centre", "nearest_neighbours_A": "1 C at 2.11, 1 C at 2.18, 1 C at 2.19, 1 C at 2.33, 1 C at 2.34, 1 C at 2.40", "height_over_the_clean_slab's_outermost_atom_A": 1.73, "most_displaced_atom_of_the_slab": "C, by 0.04 Å", "adatom's_Bader_charge_e": 0.34, "adatom's_Hirshfeld_moment_muB": 1.7, "cell's_moment_muB": 2.0, "change_in_the_work_function_eV": -0.16, "atoms_around_the_adatom_A": "Os 0.00 0.00 0.00; C 1.07 0.61 -1.72; C -0.18 1.33 -1.72; C 1.07 -0.82 -1.72; C -1.41 0.61 -1.75; C -0.17 -1.53 -1.75; C -1.41 -0.81 -1.76; C 2.31 1.33 -1.71; C -0.17 2.76 -1.72; C 2.31 -1.53 -1.72; C -2.64 1.33 -1.74; C -0.17 -2.95 -1.74; C -2.64 -1.53 -1.74; C 2.29 2.74 -1.72; C 3.52 0.61 -1.72; C 1.05 3.45 -1.72; C 3.52 -0.81 -1.72; C -1.40 3.45 -1.73; C 2.29 -2.94 -1.73; C -2.63 2.74 -1.74; C 1.06 -3.65 -1.73"}, "other site 1": {"energy_over_the_lowest_site_eV": 0.222, "place": "the site above C", "nearest_neighbours_A": "1 C at 2.16", "height_over_the_clean_slab's_outermost_atom_A": 2.3, "most_displaced_atom_of_the_slab": "C, by 0.14 Å", "adatom's_Bader_charge_e": 0.16, "adatom's_Hirshfeld_moment_muB": 3.61, "cell's_moment_muB": 4.0, "change_in_the_work_function_eV": 0.23, "atoms_around_the_adatom_A": "Os 0.00 0.00 0.00; C 0.00 0.03 -2.16; C -1.24 -0.69 -2.22; C 1.25 -0.69 -2.21; C 0.00 1.47 -2.24; C -1.23 -2.10 -2.26; C 1.23 -2.10 -2.26; C -2.46 0.03 -2.27; C 2.47 0.03 -2.27; C -1.23 2.16 -2.28; C 1.23 2.16 -2.27; C 0.00 -2.81 -2.28; C -2.46 1.45 -2.29; C 2.46 1.45 -2.29"}}, "in_the_other_searches": {"rev-vdW-DF2": {"lowest site": {"place": "a hexagon's centre", "nearest_neighbours_A": "1 C at 2.13, 2 C at 2.19, 2 C at 2.32, 1 C at 2.38", "size_of_the_adatom's_moment_muB": 1.56}, "saddle of the easiest hop": {"place": "a bond's middle", "nearest_neighbours_A": "2 C at 2.09", "size_of_the_adatom's_moment_muB": 1.96}}, "PBEsol": {"lowest site": {"place": "a hexagon's centre", "nearest_neighbours_A": "1 C at 2.12, 1 C at 2.16, 1 C at 2.17, 1 C at 2.25, 1 C at 2.26, 1 C at 2.30", "size_of_the_adatom's_moment_muB": 1.49}, "saddle of the easiest hop": {"place": "the site above C", "nearest_neighbours_A": "1 C at 2.00, 1 C at 2.22, 1 C at 2.23, 1 C at 2.39", "size_of_the_adatom's_moment_muB": 1.47}}}, "clean_surface": {"work_function_eV": {"r²SCAN+rVV10": 4.27, "rev-vdW-DF2": 4.4, "PBEsol": 4.31}}, "free_atom": {"moment_muB": {"r²SCAN+rVV10": 4.0, "rev-vdW-DF2": 4.0, "PBEsol": 4.0}}, "run_times": ["r²SCAN+rVV10 scan of a sheet's lattice constant in the DFT code (2 atoms): 6 s on 8 vCPUs (AMD EPYC).", "r²SCAN+rVV10 relaxation of a clean slab (50 atoms): 67 s on 16 vCPUs (AMD EPYC).", "search for sites and paths on the learned potential PET-MAD-S v1.6.0 (51 atoms): 69 s on 8 vCPUs (Intel Xeon).", "r²SCAN+rVV10 single points that steer the search in the DFT code, 3 runs (51 atoms): 193 to 458 s each on 16 vCPUs (AMD EPYC, Intel Xeon).", "search for sites and paths on the learned potential PET-OMat-S v1.0.0, corrected to the DFT points so far, 14 runs (51 atoms): 84 to 437 s each on 8 vCPUs (AMD EPYC, Intel Xeon).", "r²SCAN+rVV10 points that settle a minimum, and its search for lower states, in the DFT code (51 atoms): 439 s on 16 vCPUs (AMD EPYC).", "r²SCAN+rVV10 points that settle a saddle, and its search for lower states, in the DFT code, 4 runs (51 atoms): 294 to 12,212 s each on 16 vCPUs (AMD EPYC, Intel Xeon).", "r²SCAN+rVV10 points that settle a saddle, and its search for lower states, in the DFT code, 2 runs (51 atoms): 183 to 242 s each on one H100.", "r²SCAN+rVV10 points that settle a minimum, and its search for lower states, in the DFT code (51 atoms): 43 s on one H100.", "r²SCAN+rVV10 single point of a clean slab, with the search for lower states, in the DFT code (50 atoms): 67 s on 16 vCPUs (AMD EPYC).", "r²SCAN+rVV10 states of a free atom in the DFT code (1 atoms): 363 s on 8 vCPUs (AMD EPYC).", "rev-vdW-DF2 scan of a sheet's lattice constant in the DFT code (2 atoms): 8 s on 8 vCPUs (AMD EPYC).", "rev-vdW-DF2 relaxation of a clean slab, 2 runs (50 atoms): 6 to 47 s each on 16 vCPUs (AMD EPYC).", "rev-vdW-DF2 single point of a clean slab, with the search for lower states, in the DFT code (50 atoms): 43 s on 16 vCPUs (AMD EPYC).", "rev-vdW-DF2 states of a free atom in the DFT code (1 atoms): 43 s on 8 vCPUs (AMD EPYC).", "rev-vdW-DF2 points that settle a minimum, and its search for lower states, in the DFT code (51 atoms): 42 s on one H100.", "rev-vdW-DF2 single points that steer the search in the DFT code, 2 runs (51 atoms): 12 to 14 s each on one H100.", "rev-vdW-DF2 points that settle a saddle, and its search for lower states, in the DFT code (51 atoms): 40 s on one H100.", "PBEsol scan of a sheet's lattice constant in the DFT code (2 atoms): 5 s on 8 vCPUs (AMD EPYC).", "PBEsol relaxation of a clean slab, 2 runs (50 atoms): 5 to 38 s each on 16 vCPUs (AMD EPYC).", "PBEsol single point of a clean slab, with the search for lower states, in the DFT code (50 atoms): 46 s on 16 vCPUs (AMD EPYC).", "PBEsol states of a free atom in the DFT code (1 atoms): 23 s on 8 vCPUs (AMD EPYC).", "PBEsol points that settle a minimum, and its search for lower states, in the DFT code, 2 runs (51 atoms): 25 to 41 s each on one H100.", "PBEsol single points that steer the search in the DFT code, 2 runs (51 atoms): 13 to 14 s each on one H100.", "PBEsol points that settle a saddle, and its search for lower states, in the DFT code (51 atoms): 31 s on one H100."]}